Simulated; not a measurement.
{"title": "an adsorbed TiCl₃ taking Cl from the terrace, and leaving as TiCl₄, on Ti(0001) with 4 Cl on the cell's terrace", "sort": "a metal adatom's uptake of a ligand, and its desorption", "process": "chemical etching, by neutral molecules or atoms in a vacuum, with no ions, light or solvent", "equation": "*TiCl₃ + *Cl → TiCl₄(g)", "notation": "A star marks an atom or group that is bound to the metal, and (g) one molecule in the gas. The adatom is written with every ligand that touches it, whether or not that also touches the terrace.", "surface": "Ti(0001), with one Ti adatom as *TiCl₃, and 4 further Cl on the terrace in each cell (3.4 per nm²). A learned potential relaxed 240 arrangements, and DFT 3 of the lowest that have just those ligands on the adatom, a further Cl near it and a whole terrace. The lowest that kept those ligands and the terrace in DFT began the search for paths. But the energies count from a form that r²SCAN+rVV10 puts about 0.27 eV lower. It came from a later check, which compared the minima that DFT had already met with any new ones that a learned potential proposed and DFT relaxed, with the further Cl at any distance. Another may be lower still.", "series": [{"series": "A metal's adatom takes a ligand from the terrace and desorbs (the element that it takes: Cl; the atoms of that element that it already has: 3; its other ligands, which are O atoms: 0; the atoms of that element on the cell's terrace: 4)", "what_changes": "the metal and its face", "here": "Ti on Ti(0001)"}, {"series": "A metal's adatom takes a ligand from the terrace and desorbs (the metal and its face: Ti on Ti(0001); the atoms of that element that it already has: 3; its other ligands, which are O atoms: 0; the atoms of that element on the cell's terrace: 4)", "what_changes": "the element that it takes", "here": "Cl"}, {"series": "A metal's adatom takes a ligand from the terrace and desorbs (the metal and its face: Ti on Ti(0001); the element that it takes: Cl; its other ligands, which are O atoms: 0; the atoms of that element on the cell's terrace: 4)", "what_changes": "the atoms of that element that it already has", "here": 3}, {"series": "A metal's adatom takes a ligand from the terrace and desorbs (the metal and its face: Ti on Ti(0001); the element that it takes: Cl; the atoms of that element that it already has: 3; its other ligands, which are O atoms: 0)", "what_changes": "the atoms of that element on the cell's terrace", "here": 4}], "method": {"slab": "The slab was cut from the bulk crystal, with 4 atomic layers. The lowest 2 are held at the bulk's places. For this record DFT relaxed all but the 32 held atoms of the slab's 72 (Ti₆₅Cl₇), in a periodic cell of 11.71 by 11.71 Å at 120° (1.19 nm²) that is 22.5 Å high.", "dft": "Plane-wave PAW DFT, with a cutoff of 510 eV (around which the plane waves fade out), a 3×3 mesh of k-points centred on Γ, Gaussian smearing of 0.2 eV and a dipole correction. Each gas is one molecule in a box, at the same cutoff. Structures were converged on r²SCAN+rVV10's own forces, to 0.03 eV/Å unless a doubt says otherwise, by our optimiser, in which a learned potential only chooses the next point. Each energy is then a single point with a search for lower electronic states, magnetic ones included. That search keeps the metal's magnetic order.", "search": "Paths were searched with the potential PET-MAD (PET-MAD-S 1.6, learned from r²SCAN without spin), with D3(BJ) added. From 2 choices of reacting atoms it relaxed 284 poses with the bonds half made, tried to climb from 5 of them to saddles, and drove the bonds from 30 other starts, and found 15 paths, repeats included. The choices were of these sorts: with Cl pulled along the terrace; with Cl pulled off the terrace. 2 of the lowest paths were then tried in DFT. The record gives the lowest, preferring those without side reactions. Each saddle has a negative curvature in DFT, and was followed down on both sides. A lower path, or another reaction altogether, may exist. Beside those counts, a second search from 23 new starts, with another learned potential, offered DFT one further path.", "zero_point_terms": "They are harmonic, from the vibrations of 9 atoms at and around the reacting bonds, with all the others held.", "warnings": "The optimiser's points go through the program's interface for dynamics, which can warn of a trajectory's energy whenever the search jumps to an unrelated structure. A real change of electronic state at a given structure shows against its single point, and is then listed as a doubt."}, "known_errors": ["This sort of step hasn't been checked against measurements. In a related check of 14 measured bonds of H, O, Cl and I atoms to metals, r²SCAN+rVV10 overbound by a mean 12% (28% in the four with a halogen), where RPBE erred by 5%.", "In 25 such steps whose site and path were searched again, from other seeds and harder, the barrier moved by a mean 0.09 eV (16%). It fell by 0.1 to 0.2 eV in four, and rose by 0.1 to 0.5 eV in six. ", "Energies are electronic ones, extrapolated to no smearing, with no zero-point, thermal or entropy terms and no spin–orbit coupling. They hold for this slab and coverage, and the slab's size wasn't varied for this case.", "The adatom stands for one that a step edge, an ion or earlier etching has supplied, and the cost of making it isn't included. Real metals often etch through a thicker reacted layer, or as dimers and trimers, which weren't calculated."], "doubts": ["Some of these results are doubtful; see the notes after them."], "reacting_bonds": {"mechanism_searched": "The adatom binds one more Cl, which may also stay bound to the terrace. The path ends at the adsorbed TiCl₄, if that has a minimum, and the desorption is then given only as an energy.", "bonds_to_form": ["Ti65–Cl69"], "bonds_free_to_break_or_stay": ["Ti49–Cl69", "Ti52–Cl69", "Ti64–Cl69"]}, "outcome": "One saddle was found on the path. After that the atoms had to be dragged into the product's bonding, and fell out of it when they were let go, so the path's end is no minimum. The path's end lies 5.78 eV above the saddle, so the whole step needs more than its barrier. The step's largest rise is from the surface before the step to the products apart. The barrier counts from before a move of 2.7 Å to the path's start, whose own saddle wasn't located.", "values": [{"quantity": "barrier, for a part of the step", "definition": "The energy of the saddle less that of the surface before the step. The path itself starts 0.32 eV above the latter, and no barrier between those two was calculated.", "eV": {"r²SCAN+rVV10": 0.59, "rev-vdW-DF2": 0.41, "RPBE": 0.34}, "agreement": "The slab's 2 methods with dispersion span 0.18 eV, or 31% of r²SCAN+rVV10's value.", "zero_point_term_to_add_eV": {"r²SCAN+rVV10": -0.02}}, {"quantity": "largest rise", "definition": "Each method's own largest rise from one state to a later one, between the reactants and the products, among the states that it calculated. In r²SCAN+rVV10 it's from the surface before the step to the products apart.", "eV": {"r²SCAN+rVV10": 5.73, "rev-vdW-DF2": 5.79, "RPBE": 3.52}, "agreement": "The slab's 2 methods with dispersion span 0.06 eV, or 1% of r²SCAN+rVV10's value.", "zero_point_term_to_add_eV": {"r²SCAN+rVV10": -0.01}}, {"quantity": "reaction energy", "definition": "The energy of the products apart less that of the surface before the step. It's negative where the step releases energy. The surface after is the lowest of 3 relaxed forms.", "eV": {"r²SCAN+rVV10": 5.73, "rev-vdW-DF2": 5.79, "RPBE": 3.52}, "zero_point_term_to_add_eV": {"r²SCAN+rVV10": -0.01}}, {"quantity": "reaction energy to the lowest adsorbed product found", "definition": "The energy of the lowest adsorbed product found, less that of the surface before the step. It came from a later check, which compared the minima that DFT had already met with any new ones that a learned potential proposed and DFT relaxed. No path to it is given. In it the adatom is on 3 terrace atoms, and has Cl at 2.53 Å (on 2 terrace atoms), Cl at 2.60 Å (on 2 terrace atoms), Cl at 2.62 Å (on 3 terrace atoms) and Cl at 2.68 Å (on 3 terrace atoms).", "eV": {"r²SCAN+rVV10": 0.3, "rev-vdW-DF2": 0.27, "RPBE": 0.3}}, {"quantity": "desorption energy from the lowest adsorbed product found", "definition": "The energy of the products apart less that of this adsorbed product. No barrier to it was searched for.", "eV": {"r²SCAN+rVV10": 5.43, "rev-vdW-DF2": 5.52, "RPBE": 3.23}}], "notes": ["Where two minima follow each other on the path, the saddle between them wasn't located. They can differ in conformation or in bonding.", "In the surface after the step the other adsorbed Cl atoms are in the lowest arrangement that was relaxed for this record, so the energies to the gas include their rearranging.", "No rate is given, since the barrier or the vibrations that were calculated don't support one.", "rev-vdW-DF2's values are less sure, since the program warned of the surface before the step, the saddle and the surface after the step (unconfirmed state).", "In rev-vdW-DF2 the atoms' moments differ much from r²SCAN+rVV10's in the surface before the step, the saddle and the surface after the step.", "In RPBE the atoms' moments differ much from r²SCAN+rVV10's in the surface before the step, the saddle and the surface after the step."], "states": {"about": "All of these are r²SCAN+rVV10's, unless a key names another method. An atom's number is its place in the cell, and a bonded neighbour is any atom within about 1.3 times the sum of the covalent radii, which at a saddle can be a mere contact. Energies count from the surface before the step, with any arriving gas far away. An imaginary wavenumber is from DFT's curvature along a direction that the optimiser's model gave, so its size is a lower limit. Bader's charges are left out where their basins were doubtful, and on a slab with covalent bonds between like atoms, where their signs can mislead. Löwdin's are on another scale, and are too positive by the electrons that their orbitals miss, as their mean shows. Atoms' moments are Hirshfeld's. Where a molecule has no bound empty level, its LUMO is a state of its box. A d band's centre is taken from 10 eV below the Fermi level to 5 eV above. The dipole is the whole cell's, and is positive where its positive end is on top.", "in_order": [{"state": "the surface before the step", "is": "a minimum", "energy_eV": 0.0, "lengths_Å": {"Ti65–Cl69": 5.93, "Ti49–Cl69": 3.56, "Ti52–Cl69": 2.47, "Ti64–Cl69": 2.46}, "bonded_neighbours_Å": {"Ti49": "Cl66 2.58, Cl70 2.90, 9 Ti at 2.77 to 3.14", "Ti52": "Cl69 2.47, 9 Ti at 2.73 to 3.06", "Ti64": "Cl69 2.46, 9 Ti at 2.73 to 3.14", "Ti65": "Ti54 2.33, Ti59 3.05, Ti58 3.12, Ti55 3.26, Ti53 3.34, Cl66 2.45, Cl68 2.66, Cl67 2.67", "Cl69": "Ti64 2.46, Ti52 2.47, Ti63 2.59"}, "loewdin_charges_e": {"Ti49": 0.39, "Ti52": 0.26, "Ti64": 0.25, "Ti65": 0.51, "Cl69": -0.33, "mean of all atoms": 0.15}, "moments_muB": {"cell": 11.02, "Ti49": -0.96, "Ti52": -0.92, "Ti64": -0.86, "Ti65": 1.03, "Cl69": -0.09}, "work_function_eV": 3.85, "d_band_centres_from_the_fermi_level_eV": {"Ti49": 0.84, "Ti52": 0.97, "Ti64": 0.99, "Ti65": 0.93}, "cell's_moment_by_method_muB": {"r²SCAN+rVV10": 11.0, "rev-vdW-DF2": 9.3, "RPBE": 13.2}, "dipole_e_Å": 0.16}, {"state": "the path's start", "is": "a minimum", "energy_eV": 0.32, "lengths_Å": {"Ti65–Cl69": 4.86, "Ti49–Cl69": 2.65, "Ti52–Cl69": 2.47, "Ti64–Cl69": 2.47}, "other_bonds_since_the_reactants": "Ti50–Cl66, Ti53–Cl68 and Ti57–Cl70 formed, and Ti49–Cl70, Ti50–Cl70, Ti53–Cl66, Ti59–Cl68, Ti60–Cl67, Ti63–Cl68 and Ti63–Cl69 parted"}, {"state": "the saddle", "is": "a saddle", "energy_eV": 0.59, "lengths_Å": {"Ti65–Cl69": 4.08, "Ti49–Cl69": 2.46, "Ti52–Cl69": 2.4, "Ti64–Cl69": 2.98}, "angles_deg": {"Ti49–Cl69–Ti65": 51, "Ti52–Cl69–Ti65": 108, "Ti64–Cl69–Ti65": 118}, "imaginary_wavenumber_per_cm": 114, "bonded_neighbours_Å": {"Ti49": "Cl69 2.46, Cl66 2.60, 10 Ti at 2.74 to 3.18", "Ti52": "Cl69 2.40, 9 Ti at 2.73 to 3.15", "Ti64": "9 Ti at 2.75 to 3.08", "Ti65": "Ti54 2.34, Ti58 3.12, Ti53 3.15, Ti49 3.18, Ti59 3.21, Ti55 3.36, Ti50 3.37, Cl68 2.47, Cl66 2.48, Cl67 2.48", "Cl69": "Ti52 2.40, Ti49 2.46"}, "loewdin_charges_e": {"Ti49": 0.36, "Ti52": 0.25, "Ti64": 0.26, "Ti65": 0.59, "Cl69": -0.33, "mean of all atoms": 0.15}, "moments_muB": {"cell": 10.21, "Ti49": -0.71, "Ti52": -0.67, "Ti64": -1.15, "Ti65": 0.76, "Cl69": -0.08}, "work_function_eV": 3.95, "dipole_e_Å": 0.1, "other_bonds_since_the_reactants": "Ti50–Cl66, Ti53–Cl68 and Ti57–Cl70 formed, and Ti49–Cl70, Ti50–Cl70, Ti53–Cl66, Ti59–Cl68, Ti60–Cl67, Ti63–Cl68 and Ti63–Cl69 parted"}, {"state": "intermediate 1", "is": "a minimum", "energy_eV": 0.31, "lengths_Å": {"Ti65–Cl69": 3.65, "Ti49–Cl69": 2.54, "Ti52–Cl69": 2.42, "Ti64–Cl69": 3.95}, "other_bonds_since_the_reactants": "Ti50–Cl66, Ti53–Cl68, Ti53–Cl69, Ti57–Cl68 and Ti57–Cl70 formed, and Ti49–Cl70, Ti50–Cl70, Ti53–Cl66, Ti59–Cl68, Ti60–Cl67, Ti63–Cl68 and Ti63–Cl69 parted"}, {"state": "the path's end", "is": "no minimum, but the point to which the atoms were dragged", "energy_eV": 6.37, "lengths_Å": {"Ti65–Cl69": 2.31, "Ti49–Cl69": 3.96, "Ti52–Cl69": 4.4, "Ti64–Cl69": 5.17}, "other_bonds_since_the_reactants": "Ti57–Cl70 formed, and Ti49–Cl66, Ti49–Cl70, Ti50–Cl70, Ti53–Ti65, Ti53–Cl66, Ti54–Ti65, Ti55–Ti65, Ti55–Cl67 and 8 more parted"}, {"state": "the surface after the step", "is": "a minimum", "bonded_neighbours_Å": {"Ti49": "Cl71 2.50, 9 Ti at 2.79 to 3.01", "Ti52": "Cl71 2.50, 9 Ti at 2.79 to 3.01", "Ti64": "Cl70 2.49, 9 Ti at 2.78 to 2.95"}, "loewdin_charges_e": {"Ti49": 0.28, "Ti52": 0.28, "Ti64": 0.3, "mean of all atoms": 0.17}, "moments_muB": {"cell": 4.27, "Ti49": -1.1, "Ti52": -1.1, "Ti64": -1.03}, "work_function_eV": 4.03, "cell's_moment_by_method_muB": {"r²SCAN+rVV10": 4.3, "rev-vdW-DF2": 10.4, "RPBE": 4.8}, "dipole_e_Å": 0.03}, {"state": "the leaving gas", "is": "a molecule of TiCl₄", "lengths_Å": {"Ti65–Cl69": 2.17}, "bonded_neighbours_Å": {"Ti65": "Cl69 2.17, Cl67 2.17, Cl68 2.17, Cl66 2.17", "Cl69": "Ti65 2.17"}, "bader_charges_e": {"Ti65": 2.03, "Cl69": -0.51}, "loewdin_charges_e": {"Ti65": 1.12, "Cl69": -0.24, "mean of all atoms": 0.03}, "homo_lumo_gap_eV": {"r²SCAN+rVV10": 4.07}}]}, "structures": {"about": "Positions in Å of the reacting groups and the atoms that hold them, with the vacuum along +z. The minima and saddles are r²SCAN+rVV10's. The slab is periodic in its plane, so two bonded atoms may be printed a cell apart.", "the path's start": "Ti49 1.57 0.88 13.24; Ti50 0.23 3.33 13.09; Ti52 2.96 -1.55 12.91; Ti53 4.33 0.89 12.98; Ti54 2.97 3.34 12.36; Ti55 1.49 5.70 13.05; Ti58 5.77 3.48 12.96; Ti59 4.32 5.83 13.10; Ti64 -0.13 -1.63 12.95; Ti65 3.14 3.30 14.69; Cl66 0.98 2.31 15.32; Cl67 2.86 5.68 15.23; Cl68 5.27 2.07 15.06; Cl69 1.43 -1.24 14.82", "the saddle": "Ti49 1.43 1.04 13.22; Ti50 0.16 3.47 13.05; Ti52 2.92 -1.72 12.90; Ti53 4.20 0.86 13.05; Ti54 2.95 3.35 12.35; Ti55 1.52 5.78 13.05; Ti58 5.71 3.40 12.98; Ti59 4.34 5.82 13.10; Ti64 0.01 -1.65 13.04; Ti65 3.10 3.32 14.69; Cl66 0.83 2.52 15.27; Cl67 2.84 5.72 15.23; Cl68 5.17 2.02 15.10; Cl69 2.12 -0.64 14.89", "the surface after the step": "Ti49 1.42 0.87 12.99; Ti50 0.00 3.38 12.93; Ti52 2.93 -1.74 12.99; Ti53 4.38 0.84 13.03; Ti54 2.93 3.42 12.89; Ti55 1.41 5.88 12.94; Ti58 5.82 3.40 12.98; Ti59 4.40 5.86 13.00; Ti64 -0.02 -1.70 13.01"}, "notes_on_the_results": {"doubts": ["This slab's lowest state is magnetic in r²SCAN+rVV10, and more weakly so in RPBE, which wasn't checked against a measurement.", "By the path's end, Ti57–Cl70 formed too. The equation doesn't show that, and the energies include it.", "The program warned of the electronic state or energy of the path's end (density in vacuum)."]}, "run_times": ["search for an adatom's site with the learned potential PET-MAD and D3(BJ), 2 runs (72 atoms): 324 to 429 s each on 16 vCPUs (AMD EPYC).", "r²SCAN+rVV10 relaxation, with the learned potential PET-MAD choosing the steps, 13 runs (67 to 72 atoms): 440 to 1,104 s each on 32 vCPUs (AMD EPYC, AMD EPYC 9755, Intel Xeon, Intel Xeon 6975P-C).", "r²SCAN+rVV10 single point, with a search for lower electronic states, 17 runs (67 to 72 atoms): 257 to 997 s each on 32 vCPUs (AMD EPYC, AMD EPYC 9755, Intel Xeon, Intel Xeon 6975P-C).", "r²SCAN+rVV10 relaxations of a molecule in the DFT code, from several shapes and spins (5 atoms): 107 s on 8 vCPUs (AMD EPYC).", "starts for a second search with the learned potential PET-MAD and D3(BJ), 3 runs (72 atoms): 173 to 262 s each on 8 vCPUs (AMD EPYC, Intel Xeon).", "searches for saddles and their ends with a learned potential, and not DFT, 3 runs (72 atoms): 11 to 32 s each on one shared H100.", "single points on a second search's paths with the learned potential PET-MAD and D3(BJ), 3 runs (72 atoms): 36 to 66 s each on 4 vCPUs (AMD EPYC, Intel Xeon).", "search for the step's paths with the learned potential PET-MAD and D3(BJ), 3 runs (72 atoms): 569 to 1,726 s each on 16 vCPUs (AMD EPYC, Intel Xeon).", "r²SCAN+rVV10 search for saddles and their ends in the DFT code, with the learned potential PET-MAD choosing the steps, 2 runs (72 atoms): 8,127 to 54,066 s each on 32 vCPUs (Intel Xeon, Intel Xeon 6975P-C).", "search for the lowest product with the learned potential PET-MAD and D3(BJ) (72 atoms): 95 s on 16 vCPUs (AMD EPYC).", "relaxations with the learned potential PET-MAD and D3(BJ) (67 atoms): 197 s on 8 vCPUs (AMD EPYC).", "r²SCAN+rVV10 relaxation of a molecule in the DFT code, with the learned potential PET-MAD choosing the steps, 3 runs (5 atoms): 20 to 25 s each on 8 vCPUs (AMD EPYC, AMD EPYC 9755, Intel Xeon).", "r²SCAN+rVV10 single point of a molecule in the DFT code, with a search for lower electronic states, 3 runs (5 atoms): 40 to 52 s each on 8 vCPUs (Intel Xeon).", "rev-vdW-DF2 single point of a molecule in the DFT code, with a search for lower electronic states, 2 runs (5 atoms): 17 to 31 s each on 8 vCPUs (AMD EPYC, Intel Xeon).", "RPBE single point of a molecule in the DFT code, with a search for lower electronic states, 2 runs (5 atoms): 11 to 19 s each on 8 vCPUs (AMD EPYC 9755, Intel Xeon).", "rev-vdW-DF2 single point, with a search for lower electronic states, 3 runs (67 to 72 atoms): 489 to 1,258 s each on 32 vCPUs (AMD EPYC, AMD EPYC 9755).", "RPBE single point, with a search for lower electronic states, 3 runs (67 to 72 atoms): 189 to 415 s each on 32 vCPUs (AMD EPYC, AMD EPYC 9755, Intel Xeon 6975P-C).", "r²SCAN+rVV10 force constants by finite differences in the DFT code, 3 runs (67 to 72 atoms): 860 to 2,895 s each on 32 vCPUs (AMD EPYC, AMD EPYC 9755).", "r²SCAN+rVV10 force constants by finite differences in the DFT code, 2 runs (5 atoms): 137 to 168 s each on 8 vCPUs (AMD EPYC 9755, Intel Xeon).", "rev-vdW-DF2 single points on 2 structures in the DFT code, with a search for lower electronic states (72 atoms): 1,565 s on 32 vCPUs (Intel Xeon 6975P-C).", "RPBE single points on 2 structures in the DFT code, with a search for lower electronic states (72 atoms): 416 s on 32 vCPUs (AMD EPYC)."]}